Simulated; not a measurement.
{"formula": "Ca2Bi3", "space_group": "Pnna", "property": "relaxed structure and formation energy", "method": {"name": "r²SCAN+rVV10", "program": "our DFT code"}, "notes": ["A learned potential took the relaxation's first steps, and DFT finished it. No distortion of lower symmetry was looked for, except any that an order of spins or orbitals brings, so the crystal may be unstable against one.", "The values with spin–orbit coupling rest on a further run, with no atom moved. All the others leave it out. In our tests on six compounds, our DFT code and VASP differed by 0.01 eV per atom on average in the coupling's effect on the formation energy.", "The hull is built from a list of measured and predicted phases of these elements, in the same method. Most of those were relaxed by a learned potential and then loosely by DFT, which in a few left the potential's cell as it was.", "Without spin–orbit coupling, which lowers free atoms of Tl, Pb, Bi and Po, the cohesive energy is too high.", "The states at the Fermi level are averaged over about 0.1 eV.", "A label such as Ca1 counts that element's sites, in the structure's order.", "The formation energy is relative to fcc Ca and rhombohedral Bi."], "values": {"formation_energy_eV_per_atom": -0.752, "energy_above_hull_meV_per_atom": 8, "cohesive_energy_eV_per_atom": 3.17, "band_gap_eV": 0.0, "states_at_fermi_level_per_eV_per_atom": 0.25, "unenhanced_sommerfeld_coefficient_mJ_per_K2_per_mol_of_atoms": 0.58, "density_g_per_cm3": 7.37, "volume_Å3_per_atom": 31.85, "magnetic_order": "none", "formation_energy_with_spin_orbit_eV_per_atom": -0.732, "band_gap_with_spin_orbit_eV": 0.0, "states_at_fermi_level_with_spin_orbit_per_eV_per_atom": 0.28, "dimensions_of_bonding": 3, "is_polar": false, "nearest_neighbours_Å": {"Bi–Bi": 3.08, "Ca–Bi": 3.28}, "neighbours": {"Ca1": "8 Bi at 3.35 to 3.65 Å and 2 Ca at 4.09 Å [2 more Bi at 4.15 Å]", "Ca2": "8 Bi at 3.28 to 3.48 Å", "Bi1": "4 Bi (2 at 3.23 and 2 at 3.70 Å) and 6 Ca (2 at 3.37, 2 at 3.38 and 2 at 3.48 Å)", "Bi2": "4 Bi (3 at 3.08 to 3.24 and 1 at 3.70 Å) and 5 Ca at 3.28 to 3.65 Å [1 more Ca at 4.15 Å]"}, "lowest_mixture_of_other_formulas": [{"formula": "CaBi2", "space_group": "Cmcm", "share_of_atoms": 0.65, "formation_energy_eV_per_atom": -0.641, "structure_is_from": "the Materials Project"}, {"formula": "Ca11Bi10", "space_group": "I4/mmm", "share_of_atoms": 0.35, "formation_energy_eV_per_atom": -0.98, "structure_is_from": "the Materials Project"}], "energy_above_that_mixture_meV_per_atom": 8}, "structure": {"cell": {"a": 14.968, "b": 6.637, "c": 6.411}, "sites": [["Ca", "4c", 0.25, 0, 0.0639], ["Ca", "4d", 0.5009, 0.25, 0.25], ["Bi", "4d", 0.0702, 0.25, 0.25], ["Bi", "8e", 0.1518, 0.5686, 0.9195]], "relaxed_in": "r²SCAN+rVV10", "before_relaxation": {"source": "a guess, made by putting other elements into another crystal's structure, and relaxing or resizing it with learned potentials", "space_group": "Pnna", "cell": {"a": 15.104, "b": 6.727, "c": 6.474}, "sites": [["Ca", "4c", 0.25, 0, 0.0614], ["Ca", "4d", 0.502, 0.25, 0.25], ["Bi", "4d", 0.0725, 0.25, 0.25], ["Bi", "8e", 0.1525, 0.5705, 0.9198]]}}, "notes_on_the_results": {"notes": ["Another structure of this formula, one built by analogy with a form of Ba₂Bi₃, in space group Immm, lies 18 meV per atom above the crystal.", "The relaxed crystal is itself among the listed phases, one built by analogy with a form of Sr₂Bi₃.", "No moments survive from a start with parallel spins.", "Its electrons could fill whole bands, but these overlap the next by at least 1.41 eV."], "on_the_method": {"known_error": "On compounds with a large volume per atom in our tests, it missed measured formation enthalpies by 0.06 eV per atom and volumes by 1.7% on average. Its competing phases and elements may have used any of our builds. Put on one zero, their energies agreed within 0.13 meV per atom in nine of ten, but about one magnetic run in fifty ended in another state."}}, "run_times": {"relaxation_and_ground_state": ["The learned potential PET-MAD, first guess at the structure, which DFT may not use (20 atoms): 16 s on 4 vCPUs (AMD EPYC).", "Our DFT code, r²SCAN+rVV10 single point (20 atoms, 18 k-points, spin-polarised): 21 s on 4 vCPUs (AMD EPYC).", "Our DFT code, r²SCAN+rVV10 single point, 3 runs (20 atoms): from 8 s (60 k-points, light settings) to 21 s (168 k-points) on 16 vCPUs (AMD EPYC), summing to 40 s.", "Our DFT code, r²SCAN+rVV10 relaxation (20 atoms, 60 k-points, 6 steps): 20 s on 16 vCPUs (Intel Xeon).", "Our DFT code, r²SCAN+rVV10 single point with band energies (20 atoms, 72 k-points, bands at 92 k-points): 34 s on 16 vCPUs (AMD EPYC).", "Our DFT code, r²SCAN+rVV10 single point with density of states (20 atoms, 36 k-points, 288-point k-mesh for the density of states): 23 s on 16 vCPUs (AMD EPYC).", "Our DFT code, r²SCAN+rVV10+SOC single point with density of states (20 atoms, 36 k-points, 288-point k-mesh for the density of states): 76 s on 16 vCPUs (AMD EPYC).", "Together these used 54 vCPU-minutes."]}}